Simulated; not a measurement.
{"formula": "Cs2NaVCl6", "space_group": "Fm-3m", "property": "phonon spectrum", "method": {"name": "harmonic phonons by finite displacements in r²SCAN+U+rVV10", "program": "The DFT code for the forces and phonopy 4.13 for the interpolation, with our own scripts for the force constants and sums", "known_error": "In our tests of r²SCAN on magnetic insulators, mostly with a U, the highest optical frequency at Γ, without any longitudinal shift, was typically 1% from the measured one and at worst 35% (17 crystals), and the entropy, which lacks the spins' part, up to 22% too low (4)."}, "notes": ["The force constants are from frozen waves at 4 distinct wavevectors, on a superlattice that is at least 14 Å across.", "Its magnetic state has less symmetry than its space group, as has any distortion that comes with it, which can split modes, and where it makes two kinds of one named point, the softer is listed.", "The LO–TO splitting is from Born charges and ε∞ found by perturbation theory with PBEsol+U, on the crystal as relaxed in PBEsol+U, with a U of 2.4 eV on V, so the longitudinal modes and the highest frequency are less sure than the rest.", "The optical frequencies at Γ are without the shift of the longitudinal modes.", "The sums over the modes are given whether or not the crystal survives to each temperature, and leave out anharmonicity, thermal expansion and the spins' part.", "An instability between the calculated wavevectors could be missed, as could a weak one to a uniform strain.", "The Debye temperature is that of a Debye spectrum with the same mean frequency, and can lie far from the usual one, which rests on the sound waves.", "The dispersion's lines are in the reciprocal axes of the conventional cell, and run from Γ up to the wave that doubles the primitive cell. A point with * is interpolated, which is least sure for the lowest branches, and can make a real mode imaginary. At ζ = 0 the longitudinal modes have their shift for that direction. The moments make some equivalent directions unlike. Each line is only one of those, and its indices don't say which.", "The remaining notes are on the crystal's structure and ground state.", "In our tests on five chlorides and bromides, the gap in r²SCAN with a U was up to 1.5 eV too narrow.", "r²SCAN+U+rVV10 can choose the wrong magnetic order, or give one to a crystal that really has none."], "caution": "Some of these results are doubtful; see the notes after them.", "structure": {"cell": {"a": 10.259}, "sites": [["Cs", "8c", 0.25, 0.25, 0.25], ["Na", "4a", 0, 0, 0], ["V", "4b", 0.5, 0.5, 0.5], ["Cl", "24e", 0.2664, 0, 0]], "relaxed_in": "r²SCAN+U+rVV10 (U = 1 eV on V)", "starting_structure": "a measured one from the Crystallography Open Database"}, "values": {"has_imaginary_modes": false, "highest_frequency_cm-1": 345, "optical_frequencies_at_gamma_cm-1": [56, 56, 57, 61, 62, 62, 76, 76, 76, 115, 115, 127, 143, 145, 145, 161, 161, 162, 206, 207, 207, 208, 208, 294, 302, 309, 309], "highest_longitudinal_frequency_at_gamma_cm-1": 344, "frequencies_at_zone_boundary_cm-1": {"L": [44, 44, 49, 49, 59, 64, 72, 79, 79, 82, 82, 97, 121, 121, 123, 156, 156, 158, 158, 158, 171, 182, 182, 187, 226, 226, 296, 296, 306, 334], "X": [49, 49, 55, 55, 55, 64, 68, 69, 69, 85, 87, 88, 118, 118, 129, 146, 148, 149, 154, 154, 166, 203, 204, 204, 205, 252, 294, 296, 307, 311]}, "dispersion_cm-1": {"(ζ, 0, 0)": {"ζ = 0": [0, 0, 0, 56, 56, 57, 61, 62, 62, 76, 76, 84, 115, 115, 127, 144, 145, 161, 161, 162, 165, 206, 207, 208, 208, 210, 298, 302, 309, 340], "ζ = 1/2*": [32, 32, 50, 56, 56, 57, 63, 69, 70, 78, 79, 99, 116, 117, 128, 145, 147, 158, 158, 161, 163, 184, 205, 206, 206, 233, 297, 302, 308, 328], "ζ = 1": [49, 49, 55, 55, 55, 64, 68, 69, 69, 85, 87, 88, 118, 118, 129, 146, 148, 149, 154, 154, 166, 203, 204, 204, 205, 252, 294, 296, 307, 311]}, "(ζ, ζ, 0)": {"ζ = 0": [0, 0, 0, 56, 56, 57, 61, 62, 62, 76, 76, 84, 115, 115, 127, 144, 145, 161, 161, 162, 165, 206, 207, 208, 208, 209, 302, 303, 309, 336], "ζ = 1/2*": [40, 44, 53, 54, 58, 60, 73, 73, 74, 79, 85, 94, 116, 121, 127, 148, 155, 158, 158, 161, 165, 181, 185, 205, 221, 226, 296, 302, 303, 329], "ζ = 1": [49, 49, 55, 55, 55, 64, 68, 69, 69, 85, 87, 88, 118, 118, 129, 146, 148, 149, 154, 154, 166, 203, 204, 204, 205, 252, 294, 296, 307, 311]}, "(ζ, ζ, ζ)": {"ζ = 0": [0, 0, 0, 56, 56, 57, 61, 62, 62, 76, 76, 84, 115, 115, 127, 145, 145, 161, 161, 162, 165, 207, 207, 208, 208, 208, 302, 309, 309, 330], "ζ = 1/4*": [29, 29, 48, 55, 55, 59, 67, 68, 68, 81, 81, 86, 117, 117, 125, 149, 149, 160, 160, 161, 168, 193, 193, 198, 220, 220, 303, 303, 304, 332], "ζ = 1/2": [44, 44, 49, 49, 59, 64, 72, 79, 79, 82, 82, 97, 121, 121, 123, 156, 156, 158, 158, 158, 171, 182, 182, 187, 226, 226, 296, 296, 306, 334]}}, "density_of_states": {"bin_width_cm-1": 20, "percent_of_modes": [0, 2, 16, 13, 9, 6, 4, 15, 5, 7, 6, 4, 0, 0, 4, 6, 2, 1]}, "mean_frequency_cm-1": 145, "mean_frequency_by_element_cm-1": {"Cs": 58, "Na": 164, "V": 233, "Cl": 156}, "debye_temperature_of_the_mean_frequency_K": 277, "widest_gap_cm-1": 30, "branch_groups": [{"branches": 12, "range_cm-1": [0, 99], "kinetic_energy_percent": {"Cs": 49, "Cl": 44}}, {"branches": 3, "range_cm-1": [111, 132], "kinetic_energy_percent": {"Cl": 99}}, {"branches": 6, "range_cm-1": [143, 171], "kinetic_energy_percent": {"Cl": 65, "Na": 32}}, {"branches": 5, "range_cm-1": [179, 252], "kinetic_energy_percent": {"Cl": 72, "Na": 16, "V": 12}}, {"branches": 4, "range_cm-1": [282, 345], "kinetic_energy_percent": {"Cl": 56, "V": 42}}], "zero_point_energy_meV_per_atom": 26.9, "vibrational_free_energy_meV_per_atom": {"50 K": 26, "100 K": 20, "200 K": -4, "298 K": -39, "600 K": -191, "1000 K": -451}, "vibrational_entropy_J_per_K_mol_atoms": {"50 K": 6.2, "100 K": 15.8, "200 K": 29.8, "298 K": 39.0, "600 K": 56.0, "1000 K": 68.6}, "isochoric_heat_capacity_J_per_K_mol_atoms": {"50 K": 10.1, "100 K": 17.4, "200 K": 22.3, "298 K": 23.7, "600 K": 24.6, "1000 K": 24.8}, "isochoric_specific_heat_at_298_K_J_per_g_K": 0.429, "mean_on_site_force_constant_N_per_m": {"Cs": 29, "Na": 38, "V": 190, "Cl": 63}, "rms_displacement_along_one_axis_at_298_K_Å": {"Cs": 0.143, "Na": 0.13, "V": 0.101, "Cl": 0.141}, "rms_displacement_along_one_axis_at_0_K_Å": {"Cs": 0.049, "Na": 0.07, "V": 0.045, "Cl": 0.063}}, "ground_state": {"method": "r²SCAN+U+rVV10", "program": "dft", "energy_above_hull_meV_per_atom": 0, "magnetic_order": "ferromagnetic", "kind_of_order_is_decided_in_this_method": false}, "notes_on_the_results": {"notes": ["The zone's boundary is listed only where a wave doubles the cell. The softest mode there has 73% of its kinetic energy on Cs and 22% on Cl, and moves the atoms mostly across the wavevector. Cs moves furthest.", "The forces are those of its calculated ferromagnetic order at 0 K.", "Its d or f orbitals are ordered, and how its modes split depends on which of their states the search found.", "The remaining notes are on the crystal's structure and ground state.", "The magnetic order is undecided, since the lowest states are too close to rank with confidence. The spins lie 7.3 Å or more apart and hardly couple, so they would be paramagnetic at all but the lowest temperatures.", "The gap depends on the order: in r²SCAN+U+rVV10 and on the same k-points, another state, with opposed spins and no net moment, has a gap that is 0.11 eV wider."]}, "run_times": {"this_property": ["r²SCAN+U+rVV10 single point (10 atoms, 128 k-points, spin-polarised): 22 s on 4 vCPUs (AMD EPYC).", "r²SCAN+U+rVV10 single point, 34 runs (spin-polarised): from 24 s (10 atoms, 128 k-points) to 91 s (20 atoms, 64 k-points) on 16 vCPUs (AMD EPYC), summing to 29 min.", "PBEsol+U single point, 4 runs (10 atoms, spin-polarised): from 6 s (3×3×3 k-mesh, light settings) to 14 s (50 k-points) on 4 vCPUs (AMD EPYC), summing to 37 s.", "PBEsol+U search for the lowest filling of the orbitals, 2 runs (10 atoms, 2×2×2 k-mesh, spin-polarised, light settings): 3 to 54 s each on 4 vCPUs (AMD EPYC).", "PBEsol+U relaxation (10 atoms, 50 k-points, spin-polarised, 5 steps): 22 s on 4 vCPUs (AMD EPYC).", "PBEsol+U relaxation (10 atoms, 5×5×5 k-mesh, spin-polarised, 2 steps): 7 s on 16 vCPUs (AMD EPYC).", "PBEsol+U single point with band energies, 2 runs (10 atoms, 5×5×5 k-mesh, spin-polarised): 14 s (bands at 8 k-points) and 18 s (bands at 33 k-points) on 4 vCPUs (AMD EPYC).", "PBEsol+U DFPT permittivity and Born charges with their ground state (10 atoms, 4×4×4 k-mesh, further k-points of its own for the field's response, spin-polarised): 41 s on 16 vCPUs (AMD EPYC).", "phonopy, phonon spectrum and thermal properties from given force constants (10 atoms): 2 s on 4 vCPUs (AMD EPYC).", "phonopy, phonon density of states from given force constants (10 atoms): 2 s on 4 vCPUs (AMD EPYC).", "phonopy, phonon dispersion from given force constants (10 atoms): 2 s on 4 vCPUs (AMD EPYC).", "Together these used 8.1 vCPU-hours."]}}